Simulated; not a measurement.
{"formula": "RbNiAsBr6", "space_group": "P312", "property": "band gap", "method": {"name": "HSE06, without phonons or spin–orbit coupling", "program": "dft", "known_error": "In our tests on 44 magnetic insulators of 3d metals, HSE06 missed the measured gap, mostly an edge of absorption, by 0.7 eV on average, and was usually too wide."}, "notes": ["The least direct gap is taken within one spin.", "HSE06's band edges were sought on its k-mesh, at points where the ground state's bands lie at or near their edges, and where its own levels pointed to a narrower gap. So a place that symmetry doesn't fix is usually taken from those bands, and is only rough.", "Excitations within a partly filled d shell can absorb light far below this gap.", "Coordinates of k are in the reciprocal axes of the conventional cell.", "The remaining notes are on the crystal's structure and ground state.", "r²SCAN+U+rVV10 can choose the wrong magnetic order, or give one to a crystal that really has none."], "caution": "The crystal's structure or ground state is in some doubt; see the notes after the results.", "values": {"band_gap_eV": 3.32, "gap_type": "indirect, but nearly direct", "valence_top_at": "near k = (0.25, 0, 0.5)", "conduction_bottom_at": "L", "least_direct_gap_eV": 3.34, "least_direct_gap_at": "near k = (0.33, −0.17, 0.5)", "sizes_of_the_largest_moments_within_atomic_spheres_μB": {"Ni": 1.66}}, "structure": {"cell": {"a": 6.694, "c": 7.637}, "sites": [["Rb", "1a", 0, 0, 0], ["Ni", "1d", "1/3", "2/3", 0.5], ["As", "1f", "2/3", "1/3", 0.5], ["Br", "6l", 0.0106, 0.3696, 0.6956]], "relaxed_in": "r²SCAN+U+rVV10 (U = 2.4 eV on Ni)", "starting_structure": "a calculated one from the Alexandria database"}, "ground_state": {"method": "r²SCAN+U+rVV10", "program": "dft", "energy_above_hull_meV_per_atom": 72, "band_gap_eV": 2.55, "magnetic_order": "ferromagnetic", "kind_of_order_is_decided_in_this_method": false}, "notes_on_the_results": {"notes": ["At their nearest, the two edges' k-points lie 0.27 Å⁻¹ apart.", "Both edges belong to the minority spin.", "The remaining notes are on the crystal's structure and ground state.", "The magnetic order is undecided, since the lowest states are too close to rank with confidence."]}, "run_times": {"this_property": ["HSE06 single point with band energies (9 atoms, 3×3×3 k-mesh, bands at 6 k-points, spin-polarised): 53 s on 16 vCPUs (Intel Xeon)."]}}